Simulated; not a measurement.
{"formula": "La3Ni3Bi", "space_group": "P6_3/m", "property": "Bader charges", "method": {"name": "r²SCAN, with Bader's analysis of the density", "program": "our DFT code", "known_error": "In our tests on over 100 crystals, our DFT code's and VASP's mean charges of an element differed by 0.01 e in the median, and by about 0.3 e at most, in perchlorates, where our DFT code's match a calculation with all the electrons."}, "notes": ["A Bader charge is not an oxidation state: in a salt it's usually smaller, and in an alloy it also counts how the atoms share the space.", "Our own script averages the atoms' charges, and gives any maximum of the density on a bond between two like atoms of a non-metal or metalloid to those atoms.", "Electrons between the atoms, as in an electride, count as an atom's unless the density has a maximum there.", "The values leave out spin–orbit coupling."], "structure": {"cell": {"a": 9.695, "c": 4.264}, "sites": [["La", "6h", 0.3699, 0.0624, 0.25], ["Ni", "6h", 0.0174, 0.865, 0.25], ["Bi", "2c", "1/3", "2/3", 0.25]], "relaxed_in": "r²SCAN", "starting_structure": "a calculated one from the Alexandria database"}, "values": {"mean_charges_e": {"La": 1.25, "Ni": -0.7, "Bi": -1.64}, "mean_basin_volumes_Å3": {"La": 25.9, "Ni": 16.6, "Bi": 45.9}}, "ground_state": {"method": "r²SCAN", "program": "our DFT code", "energy_above_hull_meV_per_atom": 14, "magnetic_order": "none"}, "run_times": {"this_property": ["Our DFT code, r²SCAN single point with Bader charges (14 atoms, 300 k-points): 14 s on 16 vCPUs (AMD EPYC)."]}}